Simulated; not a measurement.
{"material": "A free film of tetragonal (P4₂/nmc) ZrO2 with (001) faces, 4 layers of cations thick, at its crystal's own lattice, with 2 × (H2O taken up) on each face of the cell", "series": ["A free film of tetragonal (P4₂/nmc) ZrO2 with (001) faces, 4 layers of cations thick, at its crystal's own lattice, with both faces ended alike. What changes is the ending.", "A free film of tetragonal (P4₂/nmc) ZrO2 with (001) faces, at its crystal's own lattice, with 2 × (H2O taken up) on each face of the cell. What changes is the thickness.", "A free film of a compound in the phase tetragonal (P4₂/nmc) with (001) faces, 4 layers of cations thick, at its crystal's own lattice, with 2 × (H2O taken up) on each face of the cell. What changes is the compound.", "A free film of ZrO2 with faces that come from the fluorite cube's {100}, 4 layers of cations thick, at its crystal's own lattice, with 2 × (H2O taken up) on each face of the cell. What changes is the phase and its face."], "method": "Plane-wave PAW DFT in VASP 6.6.1, with static nuclei and a 600 eV cutoff, on a neutral periodic film of Zr8O20H8 with 14 Å of vacuum and a dipole correction. It was cut from the crystal's r²SCAN+rVV10 structure (indexed on a cell of 3.595, 3.595 and 5.204 Å at 90.0°, 90.0° and 90.0°), with a face of 5.084 × 5.084 Å at 90.0°. Energies are on a 2×2 k-mesh that is shifted off Γ. Levels are on a 2×2 one with Γ, which can miss a band's edge, and so are HSE06's energies, as differences from r²SCAN+rVV10's. One-shot HSE06 is HSE06's energy and levels on r²SCAN+rVV10's orbitals, without self-consistency. There is no vibrational energy, substrate or electrode. The learned potential PET-MAD, with an electrostatic term of ours, relaxed 543 arrangements of a face on 1 cut of the crystal, with the inside held, and then 64 whole films. It also relaxed 20 starts made from the forms that like films take at another thickness or strain, in a smaller cell or in a like compound. This film comes from such a start. With steps from PET-MAD, r²SCAN+rVV10 relaxed 11 structures, and this is the lowest that keeps the phase. The others ended -0.21, -0.21, +0.23, -0.25, -0.56, -0.58, -0.69, -0.73, -0.80 and -0.80 eV from it. One that only DFT keeps may have little or no barrier against leaving its phase. No larger cell was searched, and no other phase unless this film or a like one fell into it. Every atom was free, with no symmetry. The other functionals' values are single points on that structure and on its crystal's. By our own marks, a film keeps its phase if at most a twentieth of its middle layers' bonds break, as few are new, and as vectors they lie within 0.3 Å of the crystal's on average, and keep 40% of the differences between their lengths. A bond that moves by over 1.2 Å counts as broken.", "known_errors": ["r²SCAN+rVV10's adsorption energies of water, with no vibrations, against 10 heats measured on oxides' powders: 39% off on average (our mark is 25%), and 10 are too large in size; the changes between them are 59% off (mark 50%), and 26 of 33 go the right way. This missed our marks.", "r²SCAN+rVV10's adsorption energies of water and ammonia, with no vibrations, against 6 from thermal desorption off single faces of TiO2 and MgO: 24% off on average (our mark is 25%), and 5 are too large in size; the changes between them are 40% off (mark 50%), and 6 of 6 go the right way. This met our marks.", "r²SCAN+rVV10's surface energies with water, against 7 measured on powders: 62% off on average (our mark is 25%), and 0 are too large in size; the changes between them are 92% off (mark 50%), and 13 of 17 go the right way. This missed our marks.", "The crystals' ionisation energies in HSE06, one-shot or self-consistent, against 9 from photoemission on oxides and GaN: 7% off on average (our mark is 10%), and 3 are too large in size; the changes between them are 71% off (mark 50%), and 24 of 27 go the right way. This missed our marks.", "A search with twice the effort, from another seed, found a lower form, by over 0.02 J/m², in 3 of 34 films with an ending or moved ions that keep their phase. The largest gain was 0.09 J/m², or 8% of their mean surface energy.", "The records give the forms so found, but a film with no such start may have missed as much.", "With hydrogen on the faces, the levels depend on which of several nearly tied arrangements is lowest. In 33 of our first 94 watered films with several forms, those within 0.1 eV of each other differed by over 0.5 eV in the vacuum's step, and by up to 1.9 eV, or 30% of an ionisation energy.", "In PBEsol, Quantum ESPRESSO's energies for each area differ from VASP's by 1.1% on average, in 82 of our bare films.", "On average over the 319 of our bare ZrO2 films that had both, one-shot HSE06 differs from self-consistent HSE06 by 0.2% in the energy for each area, +0.05 eV (+0.6%) in the ionisation energy and +0.12 eV (+2.4%) in the gap."], "doubts": ["Some of these results are doubtful; see the notes after them."], "thickness_at_the_crystal's_density_nm": 1.04, "r²SCAN+rVV10_phase": "Of the 48 bonds that its middle has as cut, it has broken 0, and it has made 0 new. As vectors they lie 0.07 Å from the crystal's, and have 106% of the differences between their lengths. The coordination there is 6.5. So it keeps its phase. It is only metastable, as another film that was found lies 0.80 eV a cell (100 meV per cation) lower in r²SCAN+rVV10, at the same lattice. Of the 48 bonds that that one's middle has as cut, it has broken 0, and it has made 0 new. As vectors they lie 0.35 Å from the crystal's, and have 0% of the differences between their lengths. The coordination there is 6.7. So it has left its phase, as it was cut. Of the compound's crystals that we calculated, each turned and strained to fit, the nearest to its middle is tetragonal (P4₂/nmc), with the atoms a root-mean-square 0.09 Å off, and the next is cubic P-43m (the rhombohedral R3m phase before any strain), at 0.17 Å. So it may be the same phase turned or shifted.", "energies": {"about": "The film's energy over that of its crystal and the gases, for the area of its two faces, so it's their mean. The cell takes up 4 H2O, as free molecules at 0 K.", "surface_energy_J_per_m2": {"r²SCAN+rVV10": 0.064, "r²SCAN": 0.032, "PBEsol": -0.056, "LDA": -0.379, "one-shot HSE06": 0.178, "HSE06": 0.172}, "the_compound's_usual_phase": "monoclinic (P2₁/c)", "the_film's_energy_over_that_phase's_crystal_and_the_gases_meV_per_cation": {"r²SCAN+rVV10": 86.6, "r²SCAN": 92.5, "PBEsol": 56.0, "LDA": -98.1, "one-shot HSE06": 168.4, "HSE06": 164.8}, "its_own_crystal's_part_of_that_meV_per_cation": {"r²SCAN+rVV10": 60.9, "r²SCAN": 79.8, "PBEsol": 78.7, "LDA": 54.7, "one-shot HSE06": 96.6, "HSE06": 95.3}, "coverage": "7.74 × (H2O taken up) per nm²", "energy_of_the_change_from_the_bare_film_eV": {"for": "each (H2O taken up)", "r²SCAN+rVV10": -1.263, "r²SCAN": -1.079, "PBEsol": -1.125, "LDA": -1.632, "one-shot HSE06": -0.867, "HSE06": -0.876, "methods_agree_on_the_sign": "yes"}}, "r²SCAN+rVV10_stress": {"about": "The film's stress beyond its crystal's, as the mean of its two faces. It's positive where a face would shrink, and x is along the cell's first axis.", "surface_stress_N_per_m": {"xx": -0.48, "yy": -0.4, "xy": -1.84}}, "levels_eV": {"the_top's_vacuum_over_the_bottom's": {"r²SCAN+rVV10": -0.01, "r²SCAN": -0.01, "PBEsol": -0.01, "LDA": -0.01, "HSE06": -0.01}, "about_the_edges": "Against the vacuum beside each face. The film's own edges are its last filled and first empty levels, wherever in the film they lie. The crystal's edges are those of the bulk, placed by the mean potential at the middle layers' cations, so they leave out surface states and confinement.", "the_film's_own_edges": {"r²SCAN+rVV10": {"top": {"ionisation_energy": 5.29, "electron_affinity": 0.67}, "bottom": {"ionisation_energy": 5.3, "electron_affinity": 0.68}, "gap": 4.62}, "one-shot HSE06": {"top": {"ionisation_energy": 6.06, "electron_affinity": 0.49}, "bottom": {"ionisation_energy": 6.07, "electron_affinity": 0.5}, "gap": 5.57}, "HSE06": {"top": {"ionisation_energy": 5.99, "electron_affinity": 0.63}, "bottom": {"ionisation_energy": 5.99, "electron_affinity": 0.64}, "gap": 5.35}}, "the_crystal's_edges": {"r²SCAN+rVV10": {"top": {"ionisation_energy": 5.36, "electron_affinity": 0.78}, "bottom": {"ionisation_energy": 5.37, "electron_affinity": 0.79}, "gap": 4.58}, "one-shot HSE06": {"top": {"ionisation_energy": 6.09, "electron_affinity": 0.28}, "bottom": {"ionisation_energy": 6.09, "electron_affinity": 0.29}, "gap": 5.8}, "HSE06": {"top": {"ionisation_energy": 6.05, "electron_affinity": 0.33}, "bottom": {"ionisation_energy": 6.05, "electron_affinity": 0.34}, "gap": 5.71}}, "change_in_the_crystal's_ionisation_energy_from_the_bare_film_as_the_faces'_mean": {"r²SCAN+rVV10": -2.62, "one-shot HSE06": -2.62, "HSE06": -2.68, "methods_agree_on_the_sign": "yes"}}, "r²SCAN+rVV10_structure": {"about": "Coordinations are Hoppe's effective ones, with their weighted bond lengths. An anion's charge is Bader's, with its hydrogens'. A face's anions are those down to 1.2 Å under its outer layer of cations.", "space_group_within_0.05_A": "Pc", "its_cut_leaves_two_like_faces": true, "the_crystal": {"coordination": 6.7, "bond_A": 2.156, "bader_charge_e": 2.69, "anions": ["8 O on 4 cations at 2.23 Å, -1.34 e"]}, "layers_of_cations_from_the_top": {"coordination": [6.4, 6.5, 6.5, 6.4], "bond_A": [2.151, 2.149, 2.15, 2.152], "bader_charge_e": [2.67, 2.68, 2.68, 2.67]}, "spacings_between_them_A": [2.612, 2.605, 2.611], "their_changes_from_the_crystal's_percent": [0.4, 0.1, 0.3], "each_face's_anions_and_any_foreign_ones_inside": {"top": ["1 O on 2 cations at 2.02 Å, -1.27 e", "2 O on 4 cations at 2.24 Å, -1.34 e", "2 OH on 2 cations at 2.26 Å, -0.70 e", "1 OH2 on 2 cations at 2.50 Å, -0.01 e"], "bottom": ["1 O on 2 cations at 2.02 Å, -1.27 e", "2 O on 4 cations at 2.24 Å, -1.34 e", "2 OH on 2 cations at 2.26 Å, -0.71 e", "1 OH2 on 2 cations at 2.50 Å, -0.01 e"]}, "cell_A": [[5.084, 0.0, 0.0], [0.0, 5.084, 0.0], [0.0, 0.0, 26.7]], "fractional_positions": {"H": "0.7762 0.7562 0.7385; 0.2683 0.2715 0.7286; 0.9773 0.5454 0.7108; 0.4640 0.9717 0.6838; 0.9633 0.9714 0.3158; 0.4768 0.5444 0.2891; 0.7666 0.2705 0.2711; 0.2750 0.7554 0.2615", "O": "0.8351 0.6921 0.7066; 0.1783 0.3424 0.6999; 0.3253 0.8321 0.6824; 0.6839 0.1976 0.6823; 0.7636 0.7443 0.6103; 0.2452 0.2450 0.6059; 0.7481 0.2513 0.5876; 0.2616 0.7367 0.5863; 0.7453 0.7499 0.5108; 0.2512 0.2499 0.5093; 0.7511 0.2500 0.4903; 0.2451 0.7499 0.4888; 0.7593 0.7379 0.4132; 0.2480 0.2516 0.4120; 0.7450 0.2455 0.3937; 0.2612 0.7451 0.3895; 0.1834 0.1969 0.3173; 0.8245 0.8318 0.3170; 0.6774 0.3420 0.2998; 0.3342 0.6909 0.2934", "Zr": "0.9857 0.0202 0.6475; 0.4952 0.4919 0.6453; 0.4950 0.0009 0.5488; 0.0009 0.5010 0.5484; 0.5005 0.5009 0.4513; 0.9948 0.0005 0.4507; 0.9949 0.4918 0.3542; 0.4855 0.0196 0.3523"}}, "notes_on_the_results": {"doubts": ["Any faces with which it leaves its phase are passed over, so its faces needn't be those that it has at other thicknesses.", "No barrier towards the lower film was calculated, so this one may only rest on a shoulder on the way there."]}, "run_times": ["a crystal's r²SCAN+rVV10 relaxation in VASP, with steps from PET-MAD, 10 runs (12 to 24 atoms): 274 to 1,537 s each on 16 vCPUs (AMD EPYC, Intel Xeon).", "a search of the faces with the learned potential PET-MAD, 5 runs (24 to 36 atoms): 124 to 380 s each on 16 vCPUs (AMD EPYC, Intel Xeon).", "a film's r²SCAN+rVV10 relaxation in VASP, with steps from PET-MAD, 12 runs (24 to 36 atoms): 290 to 1,789 s each on 16 vCPUs (AMD EPYC, Intel Xeon).", "relaxations with the learned potential PET-MAD, 5 runs (24 to 36 atoms): 25 to 102 s each on 8 vCPUs (AMD EPYC, Intel Xeon).", "a film's single points in VASP, in r²SCAN+rVV10, r²SCAN, PBEsol and the LDA, with Bader's charges by critic2, 2 runs (24 to 36 atoms): 329 to 361 s each on 16 vCPUs (Intel Xeon).", "a film's one-shot HSE06 single point in VASP, after one in r²SCAN+rVV10, 2 runs (24 to 36 atoms): 235 to 246 s each on 16 vCPUs (AMD EPYC, Intel Xeon).", "a film's HSE06 single point in VASP, after one in r²SCAN+rVV10, 2 runs (24 to 36 atoms): 1,175 to 2,013 s each on 16 vCPUs (Intel Xeon).", "a crystal's single points in VASP, in r²SCAN+rVV10, r²SCAN, PBEsol and the LDA, with Bader's charges by critic2 (12 atoms): 151 s on 8 vCPUs (AMD EPYC).", "a crystal's one-shot HSE06 single point in VASP, after one in r²SCAN+rVV10, 3 runs (12 atoms): 97 to 197 s each on 8 vCPUs (AMD EPYC).", "a crystal's HSE06 single point in VASP, after one in r²SCAN+rVV10 (12 atoms): 714 s on 16 vCPUs (AMD EPYC).", "a crystal's single points in VASP, in r²SCAN+rVV10, r²SCAN, PBEsol and the LDA, with Bader's charges by critic2, 2 runs (12 atoms): 155 to 179 s each on 16 vCPUs (AMD EPYC).", "a crystal's HSE06 single point in VASP, after one in r²SCAN+rVV10, 2 runs (12 atoms): 952 to 1,148 s each on 32 vCPUs (AMD EPYC).", "a molecule's r²SCAN+rVV10 relaxation in VASP, and its single points in the other functionals (3 atoms): 457 s on 16 vCPUs (AMD EPYC).", "a crystal's r²SCAN+rVV10 relaxation in VASP, with steps from PET-MAD, 2 runs (12 atoms): 330 to 446 s each on 8 vCPUs (Intel Xeon)."]}